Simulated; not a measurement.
{"formula": "BaMoO4", "space_group": "I4_1/a", "property": "phonon spectrum", "method": {"name": "harmonic phonons by finite displacements in r²SCAN", "program": "The DFT code for the forces and phonopy 4.13 for the interpolation, with our own scripts for the force constants and sums", "known_error": "In our tests of r²SCAN on insulators without moments, the highest optical frequency at Γ, without any longitudinal shift, was typically 1.3% from the measured one (91 crystals) and the entropy at 298 K 1.2% (62), with nine in ten within about 6 and 4%, but one soft polar mode was 30% too low."}, "notes": ["The force constants are from frozen waves at 4 distinct wavevectors, on a superlattice that is at least 11 Å across.", "The LO–TO splitting is from Born charges and ε∞ found by perturbation theory with r²SCAN.", "The optical frequencies at Γ are without the shift of the longitudinal modes.", "The sums over the modes are given whether or not the crystal survives to each temperature, and leave out anharmonicity and thermal expansion.", "An instability between the calculated wavevectors could be missed, as could a weak one to a uniform strain.", "The Debye temperature is that of a Debye spectrum with the same mean frequency, and can lie far from the usual one, which rests on the sound waves.", "The dispersion's lines are in the reciprocal axes of the conventional cell, and run from Γ up to the wave that doubles the primitive cell. A point with * is interpolated, which is least sure for the lowest branches, and can make a real mode imaginary. At ζ = 0 the longitudinal modes have their shift for that direction.", "Wavevectors q are in the reciprocal axes of the conventional cell.", "The remaining notes are on the crystal's structure and ground state.", "In a wide-gap oxide of Ti, V, Nb, Ta, Mo or W, the gap in r²SCAN is typically 0 to 15% below the measured edge of absorption, by our tests."], "caution": "The crystal's structure or ground state is in some doubt; see the notes after the results.", "structure": {"origin_choice": 2, "cell": {"a": 5.615, "c": 12.761}, "sites": [["Ba", "4a", 0, 0.25, 0.125], ["Mo", "4b", 0, 0.25, 0.625], ["O", "16f", 0.1209, 0.0177, 0.7025]], "relaxed_in": "r²SCAN", "starting_structure": "a measured one from the Crystallography Open Database"}, "values": {"has_imaginary_modes": false, "highest_frequency_cm-1": 912, "optical_frequencies_at_gamma_cm-1": [77, 80, 80, 99, 99, 110, 110, 126, 134, 143, 143, 149, 194, 194, 202, 282, 318, 318, 321, 324, 348, 359, 359, 371, 374, 799, 799, 803, 814, 814, 842, 906, 908], "highest_longitudinal_frequency_at_gamma_cm-1": 912, "frequencies_at_zone_boundary_cm-1": {"q = (0, 0, 1)": [48, 48, 66, 66, 93, 93, 95, 95, 114, 114, 126, 126, 152, 152, 166, 166, 180, 180, 316, 316, 321, 321, 342, 342, 364, 364, 368, 368, 793, 793, 820, 820, 873, 873, 908, 908], "q = (1/2, 1/2, 0)": [56, 56, 70, 70, 90, 90, 99, 99, 121, 121, 130, 130, 147, 147, 174, 174, 186, 186, 295, 295, 319, 319, 350, 350, 353, 353, 375, 375, 809, 809, 825, 825, 854, 854, 907, 907], "q = (1/2, 0, 1/2)": [57, 67, 74, 74, 82, 102, 102, 105, 115, 120, 127, 132, 150, 154, 173, 175, 181, 202, 288, 314, 320, 327, 333, 336, 358, 361, 368, 371, 801, 802, 813, 816, 836, 903, 907, 907]}, "dispersion_cm-1": {"(ζ, 0, 0)": {"ζ = 0": [0, 0, 0, 77, 80, 80, 99, 110, 110, 117, 126, 134, 143, 149, 179, 194, 194, 202, 282, 318, 321, 324, 332, 348, 359, 359, 371, 374, 799, 799, 803, 814, 842, 906, 908, 912], "ζ = 1/2*": [64, 66, 70, 72, 87, 94, 107, 109, 111, 115, 126, 135, 150, 158, 170, 175, 182, 198, 293, 310, 320, 327, 335, 338, 358, 358, 367, 371, 798, 804, 814, 821, 832, 902, 907, 907], "ζ = 1": [48, 48, 66, 66, 93, 93, 95, 95, 114, 114, 126, 126, 152, 152, 166, 166, 180, 180, 316, 316, 321, 321, 342, 342, 364, 364, 368, 368, 793, 793, 820, 820, 873, 873, 908, 908]}, "(ζ, ζ, 0)": {"ζ = 0": [0, 0, 0, 77, 80, 80, 99, 110, 110, 117, 126, 134, 143, 149, 179, 194, 194, 202, 282, 318, 321, 324, 332, 348, 359, 359, 371, 374, 799, 799, 803, 814, 842, 906, 908, 912], "ζ = 1/4*": [37, 49, 71, 76, 84, 86, 103, 105, 111, 128, 130, 134, 148, 159, 163, 177, 189, 203, 282, 310, 315, 333, 336, 343, 350, 360, 360, 384, 800, 809, 818, 818, 830, 897, 906, 907], "ζ = 1/2": [56, 56, 70, 70, 90, 90, 99, 99, 121, 121, 130, 130, 147, 147, 174, 174, 186, 186, 295, 295, 319, 319, 350, 350, 353, 353, 375, 375, 809, 809, 825, 825, 854, 854, 907, 907]}, "(0, 0, ζ)": {"ζ = 0": [0, 0, 0, 77, 80, 80, 99, 99, 110, 110, 134, 143, 143, 149, 160, 194, 194, 202, 299, 318, 318, 321, 324, 348, 359, 359, 374, 380, 799, 799, 814, 814, 842, 899, 906, 908], "ζ = 1/2*": [32, 32, 52, 73, 73, 93, 99, 99, 108, 108, 127, 145, 148, 148, 156, 188, 188, 190, 307, 317, 317, 328, 329, 343, 362, 362, 371, 375, 796, 796, 817, 817, 852, 891, 906, 909], "ζ = 1": [48, 48, 66, 66, 93, 93, 95, 95, 114, 114, 126, 126, 152, 152, 166, 166, 180, 180, 316, 316, 321, 321, 342, 342, 364, 364, 368, 368, 793, 793, 820, 820, 873, 873, 908, 908]}}, "density_of_states": {"bin_width_cm-1": 50, "percent_of_modes": [2, 15, 18, 14, 1, 3, 15, 11, 0, 0, 0, 0, 0, 0, 0, 2, 11, 3, 6]}, "mean_frequency_cm-1": 342, "mean_frequency_by_element_cm-1": {"Ba": 99, "Mo": 288, "O": 417}, "debye_temperature_of_the_mean_frequency_K": 657, "widest_gap_cm-1": 408, "branch_groups": [{"branches": 18, "range_cm-1": [0, 204], "kinetic_energy_percent": {"O": 45, "Ba": 33, "Mo": 22}}, {"branches": 10, "range_cm-1": [281, 385], "kinetic_energy_percent": {"O": 92}}, {"branches": 8, "range_cm-1": [793, 912], "kinetic_energy_percent": {"O": 84, "Mo": 16}}], "zero_point_energy_meV_per_atom": 63.7, "vibrational_free_energy_meV_per_atom": {"50 K": 63, "100 K": 60, "200 K": 46, "298 K": 24, "600 K": -81, "1000 K": -274}, "vibrational_entropy_J_per_K_mol_atoms": {"50 K": 2.9, "100 K": 8.6, "200 K": 18.1, "298 K": 25.3, "600 K": 40.2, "1000 K": 52.2}, "isochoric_heat_capacity_J_per_K_mol_atoms": {"50 K": 5.5, "100 K": 11.0, "200 K": 16.4, "298 K": 19.3, "600 K": 22.9, "1000 K": 24.1}, "isochoric_specific_heat_at_298_K_J_per_g_K": 0.389, "mean_on_site_force_constant_N_per_m": {"Ba": 94, "Mo": 954, "O": 241}, "rms_displacement_along_one_axis_at_298_K_Å": {"Ba": 0.097, "Mo": 0.091, "O": 0.123}, "rms_displacement_along_one_axis_at_0_K_Å": {"Ba": 0.038, "Mo": 0.038, "O": 0.066}, "rms_displacement_by_axis_at_298_K_Å": {"Ba": {"c": 0.091, "perpendicular to c": 0.1}, "Mo": {"c": 0.099, "perpendicular to c": 0.087}, "O": {"c": 0.123, "perpendicular to c": 0.123}}}, "measured": ["The measured heat capacity is 19.74 J/(K·mol of atoms), at 298.15 K, by low-temperature calorimetry (quoted by Gamsjäger and Wiessner, Monatshefte für Chemie, 2018).", "The measured standard entropy is 25.45 J/(K·mol of atoms), at 298.15 K, by relaxation calorimetry (Morishita et al., Materials Transactions, 2016).", "The measured highest Raman-active phonon that isn't an LO mode is 892 cm⁻¹, by Raman scattering, on a single crystal (Frank et al., Crystals, 2019).", "A measured heat capacity is at constant pressure, and so tends to lie above one at constant volume. It also includes any share of the spins and of the conduction electrons.", "A measured entropy includes any share of the spins and of the conduction electrons, and what expansion adds, which a value at a fixed volume leaves out.", "A measured frequency includes anharmonicity, which a harmonic one leaves out, and a mode that the measurement doesn't see can lie higher.", "Measured: Debye temperature 295 K (calorimetric, relaxation calorimetry at very low temperatures).", "Measured: heat capacity 114.7 J/(mol K) (298 K).", "Measured: standard entropy 160.4 J/(mol K) (scheelite, tetragonal, powder, 298 K, integration of relaxation calorimetry data).", "Measured: standard entropy 152.7 J/(mol K) (298.15 K, low-temperature calorimetry).", "Measured: standard entropy 142 J/(mol K) (precipitated)."], "ground_state": {"method": "r²SCAN", "program": "dft", "energy_above_hull_meV_per_atom": 0, "magnetic_order": "none"}, "notes_on_the_results": {"notes": ["The zone's boundary is listed only where a wave doubles the cell. The softest mode there has 45% of its kinetic energy on Ba, 28% on Mo and 27% on O, and moves the atoms mostly perpendicular to c. O moves furthest.", "The remaining notes are on the crystal's structure and ground state.", "Learned potentials relaxed some other structures of this formula and put them higher, and DFT didn't calculate them, so one may still be lower."]}, "run_times": {"this_property": ["r²SCAN single point, 11 runs (12 atoms, 4×4×4 k-mesh): 27 to 71 s each on 4 vCPUs (Intel Xeon), summing to 8.5 min.", "r²SCAN single point, 32 runs (24 atoms, 32 k-points): 15 to 90 s each on 16 vCPUs (Intel Xeon), summing to 18 min.", "r²SCAN DFPT permittivity and Born charges with their ground state (12 atoms, 4×4×4 k-mesh): 48 s on 16 vCPUs (Intel Xeon).", "phonopy, phonon spectrum and thermal properties from given force constants (12 atoms): 5 s on 4 vCPUs (AMD EPYC).", "phonopy, phonon density of states from given force constants (12 atoms): 3 s on 4 vCPUs (AMD EPYC).", "phonopy, phonon dispersion from given force constants (12 atoms): 2 s on 4 vCPUs (AMD EPYC).", "Together these used 5.6 vCPU-hours."]}}